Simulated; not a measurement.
{"material": "amorphous SiO₂/largely crystalline HfO₂ with an oxide layer of 50% Ba and 50% Nd", "family": "dipole layers between amorphous silica and largely crystalline hafnia", "design": {"dopant": "Ba", "codopant": "Nd", "share": 50}, "added_cations_1e14_per_cm2": {"Ba": 3.63, "Nd": 3.63}, "method": "Learned potentials made this structure. NEP89 quenched the two films, and PET-MAD relaxed them, and then, with every mass set to 25 u, melted the middle of the stack at 5000 K, held it at 3200 K for 4.5 ps, cooled it to 1400 K in 9 ps and then to 100 K, and relaxed it. r²SCAN in our DFT code at 500 eV (PAW, Γ point, dipole correction) then relaxed it for up to 12 steps, towards 0.12 eV/Å. Atoms tagged 0 stayed where the potentials put them, and those tagged 2 moved as one body. The undoped stacks' and crystalline oxides' values were calculated beforehand in our DFT code, with the same PAW files. A threshold shift is the vacuum step of a blank, which is the same stack with a layer of HfO₂, less this stack's. The learned potential is poor for open 4f shells, so it melted La in place of Nd, and only the DFT relaxation tells the two apart. There Nd is trivalent, with its 4f electrons held in the core, so their levels are left out of the gap.", "check_against_measurements": "This method missed its check: for six elements, differences between mean shifts were 0.32 V off, where 0.25 was allowed and predicting no change gives 0.44. That supports a large change's direction, and not its size. The other quantities are unchecked. No measured shift was compared for Ba. No measured shift was compared for Nd.", "limits": "There is no silicon channel, gate metal or fixed charge, and the layer was put at the interface by hand. The potentials have no explicit long-range electrostatics. PET-MAD's energies favour large dipoles more than r²SCAN's do, so it probably exaggerates differences between layers. The slab's free faces can set its gap. The melt's height is fixed by an assumed volume for each oxide, which the added thickness mostly repeats.", "note": "This is one small glass. Its step scatters from glass to glass by 0.6 to 1.2 V, depending on the layer, so only the mean of many is a prediction. A state's shares are as our DFT code divides it among the atoms, and another division would give other shares.", "caution": "Some of these results are doubtful; see the notes after them.", "zero_of_the_shifts": "The blank only adds HfO₂ to HfO₂, which should shift nothing, yet its vacuum step lies 0.26 ± 0.05 V from that of the stack with no layer, for an unknown cause. So the zero of these shifts is unsure by about that much, and those from the blank were mostly more negative than the measured ones.", "threshold_shift_of_all_cells_V": {"mean": -1.04, "standard_error": 0.076, "cells": 128, "mean_from_the_stack_with_no_layer": -0.775}, "r2SCAN": {"vacuum_step_hafnia_less_silica_eV": -1.017, "slab_gap_eV": 3.567, "highest_filled_state_shares": {"Si": 0.0, "O": 0.94, "Hf": 0.01, "Ba": 0.01, "Nd": 0.04}, "lowest_empty_state_shares": {"Si": 0.0, "O": 0.39, "Hf": 0.61, "Ba": 0.0, "Nd": 0.0}, "threshold_shift_V": -0.25, "largest_force_left_eV_per_angstrom": 0.089, "dopants": {"Ba": {"effective_coordination_number": 6.38, "oxygen_bond_angstrom": 2.774, "share_of_its_oxygens_on_Si": 0.52, "share_of_its_oxygens_on_Hf": 0.52}, "Nd": {"effective_coordination_number": 5.64, "oxygen_bond_angstrom": 2.393, "share_of_its_oxygens_on_Si": 0.31, "share_of_its_oxygens_on_Hf": 0.56}}, "Si_O_Si_bridges": 44, "oxygens_on_one_Si": 8, "O_O_bonds": 0}, "structure_from_the_learned_potentials": {"cell_angstrom": [10.5, 10.5, 30.0], "elements": "Si O Si O O O O O O Si O O Si O O O Si O O O Si O O O Si O O O O O Si O Si Si Si Si Si Si O O O O O Si Si O O O Si O O Si O Si Si O O Si O Si O O O O Si O O O O O Si O O O O Hf O O O O Hf O O Hf O Hf Hf O O O O O Hf O Hf O Hf O Hf Hf Hf O Hf O Hf O Hf O Hf O O Hf O O Hf O Hf O O O O O O Hf Hf Hf Hf O O O O Hf O O O O O O O O O Hf O O O O Ba O Nd Nd O Nd Ba O O Ba O O Ba Nd O O", "tags": "110101100111101110000000111110101111000111001001001010011001101110010001122221121222121211112112111212122211222112112211121112211222222211112212111111111111111111", "positions_angstrom": [[5.486, 5.609, 13.295], [4.412, 4.797, 14.195], [9.562, 9.841, 6.723], [0.405, 6.551, 14.026], [8.583, 8.67, 6.115], [6.738, 4.705, 12.893], [3.366, 2.619, 11.338], [3.155, 3.699, 8.278], [9.185, 4.072, 6.018], [3.399, 6.813, 11.226], [1.16, 8.886, 12.74], [0.91, 0.181, 14.571], [6.717, 8.627, 9.749], [2.905, 9.26, 8.01], [5.167, 8.602, 9.32], [5.739, 2.682, 10.35], [3.722, 9.332, 9.45], [1.441, 1.63, 7.714], [7.373, 2.01, 6.197], [2.531, 6.176, 7.728], [7.741, 3.559, 6.649], [5.068, 5.57, 8.008], [2.299, 7.861, 5.787], [6.284, 1.317, 8.469], [1.655, 10.374, 13.193], [1.211, 2.857, 10.011], [9.959, 7.19, 11.692], [1.139, 3.484, 12.655], [9.194, 9.679, 11.263], [8.574, 0.166, 7.74], [8.699, 8.201, 11.75], [7.752, 3.458, 8.305], [4.851, 0.067, 13.52], [7.02, 2.417, 9.37], [4.566, 1.636, 10.911], [8.106, 0.429, 11.218], [7.122, 0.737, 7.212], [2.515, 6.272, 6.11], [0.587, 4.054, 7.733], [3.098, 8.308, 10.59], [5.172, 1.053, 12.286], [3.432, 5.66, 10.092], [2.121, 0.061, 5.809], [1.067, 1.28, 6.145], [6.644, 8.302, 14.048], [4.037, 5.784, 5.633], [10.129, 0.573, 5.81], [3.957, 0.38, 9.992], [3.575, 5.255, 8.562], [0.416, 9.106, 7.234], [4.711, 6.526, 12.128], [7.108, 8.424, 6.814], [6.15, 6.798, 14.267], [5.492, 5.781, 6.447], [1.964, 9.177, 6.684], [6.912, 10.125, 10.399], [3.254, 10.275, 13.562], [1.657, 3.068, 8.45], [7.347, 8.009, 8.373], [1.753, 2.514, 11.543], [7.435, 7.67, 10.871], [6.373, 9.893, 6.654], [5.449, 0.62, 14.907], [2.099, 6.504, 12.164], [0.779, 7.325, 12.68], [0.985, 2.749, 5.436], [1.237, 5.369, 5.562], [8.26, 1.812, 10.264], [6.233, 7.219, 6.181], [6.572, 4.59, 6.121], [0.334, 4.105, 6.133], [8.152, 8.287, 13.312], [6.818, 5.898, 17.239], [2.367, 8.29, 22.744], [0.604, 3.356, 24.559], [4.116, 7.176, 23.031], [5.861, 5.77, 22.545], [0.57, 2.299, 20.954], [4.119, 2.914, 20.932], [7.62, 0.55, 24.496], [5.98, 8.966, 20.409], [4.112, 3.36, 24.557], [0.61, 0.548, 24.502], [4.109, 1.925, 23.032], [4.107, 8.712, 16.347], [0.616, 7.173, 23.037], [9.371, 3.606, 20.448], [7.608, 3.359, 24.555], [5.895, 2.821, 18.92], [9.296, 2.068, 19.04], [9.179, 7.363, 18.818], [2.651, 0.235, 19.581], [9.358, 4.509, 24.132], [7.528, 2.364, 20.953], [5.966, 3.94, 20.663], [2.354, 0.513, 22.547], [9.367, 8.538, 20.388], [5.483, 0.381, 19.87], [7.627, 6.028, 19.011], [2.358, 4.508, 24.132], [0.822, 1.235, 19.231], [5.86, 3.041, 22.737], [2.258, 8.862, 20.376], [4.108, 5.8, 24.498], [0.606, 1.923, 23.03], [4.122, 8.608, 24.559], [7.335, 1.177, 19.241], [0.669, 7.634, 20.938], [5.861, 4.51, 24.126], [7.615, 8.609, 24.557], [5.866, 8.293, 22.736], [4.072, 1.659, 19.104], [0.44, 4.799, 20.25], [9.359, 5.769, 22.552], [2.273, 4.092, 20.597], [2.43, 8.104, 18.628], [9.369, 9.761, 24.128], [9.369, 8.291, 22.744], [5.925, 8.598, 18.479], [8.991, 4.51, 18.446], [7.51, 7.546, 20.852], [0.62, 8.606, 24.564], [7.196, 0.709, 17.325], [5.591, 9.95, 16.738], [9.774, 3.127, 17.074], [7.611, 1.925, 23.026], [5.868, 9.758, 24.127], [7.004, 8.911, 15.502], [2.948, 5.462, 19.494], [5.863, 0.516, 22.545], [7.607, 5.802, 24.504], [7.616, 7.176, 23.032], [4.112, 0.55, 24.501], [2.357, 3.037, 22.747], [9.364, 0.516, 22.541], [2.352, 5.765, 22.549], [0.268, 9.876, 19.744], [4.135, 8.215, 20.888], [2.78, 5.796, 16.587], [2.3, 2.76, 19.012], [0.61, 5.798, 24.509], [2.367, 9.759, 24.133], [7.908, 9.985, 20.149], [9.358, 3.043, 22.739], [7.816, 4.815, 20.703], [0.345, 4.56, 16.332], [8.918, 6.718, 15.742], [0.492, 1.444, 17.244], [4.461, 6.676, 17.793], [2.066, 4.958, 14.612], [5.622, 9.17, 13.167], [1.943, 9.562, 16.551], [8.872, 3.597, 12.439], [8.083, 1.053, 12.679], [8.538, 2.87, 15.622], [8.872, 0.308, 15.016], [4.29, 0.959, 17.293], [0.447, 8.018, 16.622], [5.982, 3.165, 15.882], [0.998, 6.218, 18.153], [5.684, 5.599, 19.646], [1.427, 0.946, 11.977]]}, "structure_after_r2SCAN": {"cell_angstrom": [10.5, 10.5, 30.0], "elements": "Si O Si O O O O O O Si O O Si O O O Si O O O Si O O O Si O O O O O Si O Si Si Si Si Si Si O O O O O Si Si O O O Si O O Si O Si Si O O Si O Si O O O O Si O O O O O Si O O O O Hf O O O O Hf O O Hf O Hf Hf O O O O O Hf O Hf O Hf O Hf Hf Hf O Hf O Hf O Hf O Hf O O Hf O O Hf O Hf O O O O O O Hf Hf Hf Hf O O O O Hf O O O O O O O O O Hf O O O O Ba O Nd Nd O Nd Ba O O Ba O O Ba Nd O O", "tags": "110101100111101110000000111110101111000111001001001010011001101110010001122221121222121211112112111212122211222112112211121112211222222211112212111111111111111111", "positions_angstrom": [[5.397, 5.69, 13.263], [4.249, 4.982, 14.158], [9.562, 9.841, 6.723], [0.285, 6.635, 13.907], [8.583, 8.67, 6.115], [6.581, 4.647, 12.996], [3.301, 2.641, 11.347], [3.155, 3.699, 8.278], [9.185, 4.072, 6.018], [3.367, 6.858, 11.186], [1.06, 8.979, 12.681], [1.035, 0.355, 14.474], [6.689, 8.644, 9.729], [2.905, 9.26, 8.01], [5.148, 8.635, 9.276], [5.605, 2.825, 10.189], [3.713, 9.374, 9.433], [1.441, 1.63, 7.714], [7.373, 2.01, 6.197], [2.531, 6.176, 7.728], [7.741, 3.559, 6.649], [5.068, 5.57, 8.008], [2.299, 7.861, 5.787], [6.284, 1.317, 8.469], [1.634, 10.461, 13.048], [1.174, 2.922, 9.989], [9.948, 7.262, 11.552], [1.089, 3.551, 12.635], [9.164, 9.726, 11.135], [8.574, 0.166, 7.74], [8.685, 8.259, 11.66], [7.752, 3.458, 8.305], [4.835, 0.146, 13.279], [6.96, 2.466, 9.356], [4.508, 1.731, 10.804], [8.043, 0.444, 11.22], [7.122, 0.737, 7.212], [2.515, 6.272, 6.11], [0.587, 4.054, 7.733], [3.084, 8.353, 10.564], [5.266, 1.164, 12.105], [3.382, 5.678, 10.081], [2.121, 0.061, 5.809], [1.067, 1.28, 6.145], [6.606, 8.415, 13.893], [4.037, 5.784, 5.633], [10.129, 0.573, 5.81], [3.907, 0.44, 9.924], [3.575, 5.255, 8.562], [0.416, 9.106, 7.234], [4.7, 6.578, 12.042], [7.108, 8.424, 6.814], [6.139, 6.906, 14.125], [5.492, 5.781, 6.447], [1.964, 9.177, 6.684], [6.866, 10.139, 10.377], [3.254, 10.354, 13.175], [1.657, 3.068, 8.45], [7.347, 8.009, 8.373], [1.681, 2.576, 11.515], [7.394, 7.686, 10.848], [6.373, 9.893, 6.654], [5.32, 0.722, 14.692], [2.07, 6.592, 12.146], [0.718, 7.414, 12.587], [0.985, 2.749, 5.436], [1.237, 5.369, 5.562], [8.134, 1.873, 10.338], [6.233, 7.219, 6.181], [6.572, 4.59, 6.121], [0.334, 4.105, 6.133], [8.148, 8.368, 13.227], [6.538, 6.178, 16.968], [2.157, 8.74, 22.447], [0.394, 3.807, 24.262], [3.906, 7.626, 22.734], [5.651, 6.22, 22.248], [0.372, 2.695, 20.655], [3.902, 3.222, 20.625], [7.41, 1.0, 24.199], [5.78, 9.263, 20.136], [3.902, 3.811, 24.261], [0.4, 0.998, 24.205], [3.9, 2.376, 22.736], [3.95, 8.943, 16.138], [0.406, 7.624, 22.741], [9.145, 3.97, 20.113], [7.398, 3.81, 24.258], [5.681, 3.094, 18.612], [9.101, 2.364, 18.766], [8.977, 7.636, 18.516], [2.444, 0.497, 19.224], [9.148, 4.959, 23.836], [7.321, 2.714, 20.648], [5.744, 4.245, 20.342], [2.144, 0.963, 22.251], [9.161, 8.822, 20.069], [5.279, 0.65, 19.558], [7.365, 6.363, 18.71], [2.148, 4.958, 23.836], [0.616, 1.532, 18.99], [5.65, 3.491, 22.441], [2.048, 9.165, 20.097], [3.898, 6.25, 24.202], [0.396, 2.373, 22.734], [3.912, 9.059, 24.262], [7.141, 1.472, 18.982], [0.459, 7.953, 20.642], [5.651, 4.96, 23.83], [7.405, 9.059, 24.26], [5.656, 8.743, 22.439], [3.88, 1.934, 18.784], [0.228, 5.134, 19.844], [9.149, 6.219, 22.255], [2.045, 4.389, 20.25], [2.255, 8.358, 18.378], [9.159, 10.212, 23.832], [9.159, 8.741, 22.447], [5.77, 8.78, 18.241], [8.698, 4.781, 18.108], [7.312, 7.873, 20.575], [0.41, 9.056, 24.268], [7.047, 0.936, 17.088], [5.452, 10.14, 16.513], [9.598, 3.357, 16.823], [7.401, 2.375, 22.73], [5.659, 10.208, 23.831], [6.884, 9.069, 15.344], [2.746, 5.739, 19.145], [5.653, 0.967, 22.248], [7.397, 6.252, 24.208], [7.406, 7.626, 22.735], [3.902, 1.0, 24.204], [2.147, 3.487, 22.45], [9.154, 0.966, 22.244], [2.142, 6.215, 22.252], [0.072, 10.183, 19.497], [3.925, 8.529, 20.619], [2.524, 6.172, 16.334], [2.106, 3.028, 18.695], [0.4, 6.248, 24.213], [2.157, 10.209, 23.836], [7.709, 10.29, 19.881], [9.148, 3.494, 22.442], [7.59, 5.158, 20.402], [0.211, 4.774, 16.15], [8.773, 6.836, 15.559], [0.287, 1.634, 17.007], [4.246, 6.927, 17.536], [1.933, 5.117, 14.465], [5.602, 9.243, 12.964], [1.849, 9.839, 16.452], [8.787, 3.518, 12.624], [8.069, 0.967, 12.72], [8.481, 3.019, 15.311], [8.979, 0.265, 15.088], [4.114, 1.188, 17.002], [0.174, 8.423, 16.38], [5.846, 3.253, 15.542], [0.82, 6.554, 17.854], [5.44, 5.907, 19.372], [1.271, 1.017, 11.86]]}, "notes_on_the_results": {"known_limit": "Where our DFT code holds a lanthanide's 4f shell in the core, it uses pslibrary's PAW files with an added f projector. That projector was set by agreement with VASP, so a repeat in VASP isn't wholly independent. "}, "run_times": ["melt and quench of 2 cells with the learned potential PET-MAD, 64 runs (162 atoms): 2,136 to 4,537 s each on 4 vCPUs (AMD EPYC, Intel Xeon).", "r²SCAN relaxation in our DFT code, 128 runs (162 atoms): 134 to 1,223 s each on 16 vCPUs (AMD EPYC, Intel Xeon).", "HSE06 single point in our DFT code, 4 runs (162 atoms): 414 to 756 s each on 16 vCPUs (AMD EPYC, Intel Xeon)."]}